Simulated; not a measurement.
{"material": "ZrGe₂ on ZnTe(001)", "family": "semiconductors under one contact", "design": {"semiconductor": "ZnTe", "face": "(001)", "contact": "ZrGe2"}, "name": "ZrGe₂ on ZnTe(001)", "semiconductor": "ZnTe", "semiconductor_face": "(001)", "contact": "ZrGe2", "contact_structure": "C49", "contact_space_group": "Cmcm", "spin": "none, so any magnetic order is left out", "terminating_element": null, "segregated_element": null, "method": "Periodic cells of alternating semiconductor and contact, each with two interfaces and its own orientation of the contact, which takes the strain. The learned potential PET-MAD chose each cell's endings and arrangement. Our DFT code then relaxed all but the semiconductor's middle in r²SCAN (PAW, 480 eV). A barrier joins r²SCAN's Fermi level to the bulk's HSE06 band edges through the electrostatic potential in that middle, with spin–orbit coupling in the valence edge. It and the interface energy are means of the cell's two interfaces. The interface energy is against the bulk semiconductor and the strained contact, whose strain energy is the learned potential's, at the chemical potentials given, which are in the middle of any range that is left free, and against the pure element for any added atoms. That with no reservoir has each cell at the potentials that favour it least, of those that the two crystals allow. A relaxation has settled once its forces are under 0.12 eV/Å and the next step promises under 0.03 eV, or once they are under 0.35 eV/Å and two steps have gained under 0.03 eV.", "check_against_measurements": {"summary": "The calculated electron barriers were compared with 84 published values, for cleanly laid metals and a few silicides on 16 semiconductors, and their difference between two semiconductors under one contact was 0.42 eV off (root mean square), or 0.38 eV without two partly finished cases. Diamond, SiC, GaN and ZnO were then set aside, as their barriers had been 0.6 to 1.2 eV off in separate checks of changing the contact, and on the other eleven it was 0.30 eV off, against 0.58 eV for predicting none, with barriers that were 0.16 eV too low on average, and nearly 0.4 eV on ZnS, ZnTe and CdTe. The difference between two contacts on one III–V crystal was worse than predicting none, and so was that between two nitrides or other such compounds on Si or Ge. On Ge, counting a later comparison, six of the seven contacts that were calculated under 0.35 eV measure 0.49 to 0.60. The ordered alloys, InAs, GaSb, AlSb, AlP, BP, BAs, BeTe, CdSe, the polar faces of CdS, compound contacts on any of these but Si and Ge, hole barriers, interface energies and the effect of changing the face are unchecked.", "properties": {"electron barrier": {"bar": "missed, with an error in a change of 0.42 eV, against a bar of 0.40 and 1.50 for predicting no change, once two partly finished cases are counted", "least_change_taken_as_resolved": "0.45 eV"}}, "failed": {"a barrier's change between two contacts on one III–V crystal": "an error in a change of 0.22 eV, against a bar of 0.40 and 0.17 for predicting no change", "a barrier's change between two nitrides or other such compounds on Si or Ge": "an error in a change of 0.36 eV, against a bar of 0.40 and 0.26 for predicting no change"}}, "notes": ["with one cell, the barrier is that of the arrangement found, and another search could give a different one", "every interface is clean and at 0 K; the search lets the outer 3 to 4 Å of each crystal mix, which for a reactive metal can take up most or all of the contact, as that may be only 11 Å thick", "the search is short and can miss the lowest arrangement, and the barriers have no image lowering or band bending", "the k-mesh is shifted to leave out the zone's centre, so states at a band's very edge aren't sampled; a negative barrier means that the Fermi level lies in the band, and its size is rough", "VASP supplied the band edges' small steps from the k-mesh to the true extrema, and the spin–orbit shift"], "caution": "Some of these results are doubtful; see the notes after them.", "electron_barrier_eV": 0.98, "hole_barrier_eV": 0.98, "hse06_band_gap_eV": 1.96, "interface_energy_J_per_m2": 0.44, "interface_energy_with_no_reservoir_J_per_m2": 1.35, "values_are": "means over the cells", "cells_without_a_result": 0, "barrier_standard_error_eV": 0.24, "barrier_standard_error_is": "from the difference between a cell's two interfaces", "chemical_potentials_against_the_elements_eV": {"Zn": -0.57, "Te": -0.57, "Zr": -0.94, "Ge": -0.47}, "cells": [{"contact_face": "(010)", "contact_strains_percent": [2.5, 1.5], "area_angstrom2": 74.8, "formula": "Ge47Te36Zn32Zr30", "electron_barrier_eV": 0.98, "hole_barrier_eV": 0.98, "interface_energy_J_per_m2": 0.44, "rough_electron_barriers_at_the_semiconductors_upper_and_lower_faces_from_the_field_in_its_middle_eV": [1.22, 0.74], "k_mesh": [4, 4, 1], "largest_force_eV_per_angstrom": 0.19, "relaxation_settled": true, "thickest_mixed_layer_angstrom": 0.0, "contact_atoms": 77, "contact_atoms_over_3.6_angstrom_from_the_semiconductors": 62, "structure_from_the_learned_potential": {"lattice_angstrom": [[8.647, 0.0, 0.0], [0.0, 8.647, 0.0], [-2.787, 2.969, 46.683]], "species": ["Zr", "Zr", "Zr", "Zr", "Zr", "Ge", "Ge", "Ge", "Ge", "Ge", "Ge", "Ge", "Ge", "Ge", "Zr", "Zr", "Zr", "Zr", "Zr", "Te", "Te", "Te", "Te", "Zn", "Zn", "Zn", "Zn", "Te", "Te", "Te", "Te", "Zn", "Zn", "Zn", "Zn", "Te", "Te", "Te", "Te", "Zn", "Zn", "Zn", "Zn", "Te", "Te", "Te", "Te", "Zn", "Zn", "Zn", "Zn", "Te", "Te", "Te", "Te", "Zn", "Zn", "Zn", "Zn", "Te", "Te", "Te", "Te", "Zn", "Zn", "Zn", "Zn", "Te", "Te", "Te", "Te", "Zn", "Zn", "Zn", "Zn", "Te", "Te", "Te", "Te", "Zn", "Zn", "Zn", "Zn", "Te", "Te", "Te", "Te", "Zr", "Zr", "Zr", "Zr", "Zr", "Ge", "Ge", "Ge", "Ge", "Ge", "Ge", "Ge", "Ge", "Zr", "Zr", "Zr", "Zr", "Zr", "Ge", "Ge", "Ge", "Ge", "Ge", "Ge", "Ge", "Ge", "Ge", "Ge", "Zr", "Zr", "Zr", "Zr", "Zr", "Ge", "Ge", "Ge", "Ge", "Ge", "Ge", "Ge", "Ge", "Ge", "Ge", "Zr", "Zr", "Zr", "Zr", "Zr", "Ge", "Ge", "Ge", "Ge", "Ge", "Ge", "Ge", "Ge", "Ge", "Ge"], "cartesian_positions_angstrom": [[2.79, 1.342, -18.408], [6.268, 3.122, -18.397], [1.063, 4.815, -18.384], [4.529, 6.557, -18.385], [7.994, 8.274, -18.38], [5.414, 0.485, -17.679], [3.674, 3.988, -17.646], [0.203, 2.222, -17.591], [1.847, 7.37, -17.469], [7.179, 5.717, -17.433], [3.642, 8.314, -15.878], [1.966, 3.145, -15.823], [7.089, 1.297, -15.779], [5.45, 4.77, -15.657], [4.525, 2.232, -15.56], [2.846, 5.737, -15.42], [1.034, 0.499, -15.409], [8.056, 3.95, -15.405], [6.212, 7.36, -15.393], [0.318, 6.546, -13.891], [0.069, 2.189, -13.02], [4.414, 6.788, -12.99], [4.357, 2.309, -12.788], [2.026, 6.621, -11.664], [6.568, 1.996, -11.51], [2.152, 2.283, -11.424], [6.094, 6.294, -11.133], [2.152, 4.498, -10.009], [2.1, 0.045, -9.997], [6.516, 8.555, -9.903], [6.565, 4.139, -9.871], [4.28, 8.636, -8.442], [4.309, 4.334, -8.429], [0.077, 4.36, -8.368], [0.024, 8.635, -8.37], [4.323, 6.487, -6.904], [4.306, 2.157, -6.924], [0.005, 6.495, -6.856], [0.013, 2.17, -6.891], [6.486, 2.162, -5.35], [6.486, 6.486, -5.35], [2.162, 2.162, -5.35], [2.162, 6.486, -5.35], [6.486, 4.324, -3.822], [6.486, 8.647, -3.822], [2.162, 4.324, -3.822], [2.162, 8.647, -3.822], [0.0, 0.0, -2.293], [0.0, 4.324, -2.293], [4.324, 0.0, -2.293], [4.324, 4.324, -2.293], [0.0, 2.162, -0.764], [0.0, 6.486, -0.764], [4.324, 2.162, -0.764], [4.324, 6.486, -0.764], [2.162, 6.486, 0.764], [2.162, 2.162, 0.764], [6.486, 6.486, 0.764], [6.486, 2.162, 0.764], [2.162, 8.647, 2.293], [2.162, 4.324, 2.293], [6.486, 8.647, 2.293], [6.486, 4.324, 2.293], [4.324, 4.324, 3.822], [4.324, 0.0, 3.822], [8.647, 4.324, 3.822], [8.647, 0.0, 3.822], [4.324, 6.486, 5.35], [4.324, 2.162, 5.35], [8.647, 6.486, 5.35], [8.647, 2.162, 5.35], [6.505, 2.17, 6.856], [6.498, 6.368, 6.894], [2.149, 2.272, 6.891], [2.143, 6.477, 6.854], [2.086, 8.677, 8.327], [6.566, -0.034, 8.324], [2.06, 4.417, 8.482], [6.59, 4.227, 8.488], [4.328, 0.003, 9.692], [4.323, 4.325, 9.818], [0.001, 8.65, 9.971], [8.652, 4.326, 10.454], [4.944, 6.608, 11.167], [3.709, 2.04, 11.166], [7.831, 1.693, 12.07], [0.829, 6.96, 12.074], [0.005, 4.325, 13.353], [1.752, 0.926, 13.46], [6.909, 7.729, 13.463], [5.247, 2.534, 13.555], [3.414, 6.12, 13.56], [6.069, 5.117, 13.912], [2.594, 3.537, 13.916], [4.332, 0.002, 14.03], [0.781, 2.568, 15.495], [7.88, 6.088, 15.496], [6.185, 0.895, 15.57], [2.475, 7.765, 15.569], [4.332, 4.33, 15.742], [0.008, 0.007, 16.446], [3.465, 1.717, 16.44], [5.197, 6.942, 16.44], [1.715, 5.156, 16.45], [6.947, 3.503, 16.45], [3.462, 6.062, 18.588], [6.926, 7.786, 18.587], [5.202, 2.592, 18.587], [1.738, 0.868, 18.588], [0.008, 4.327, 18.594], [6.066, 5.203, 18.606], [0.872, 6.924, 18.601], [7.797, 1.739, 18.601], [4.334, 0.008, 18.601], [2.602, 3.461, 18.606], [4.333, 4.327, 20.78], [7.793, 6.058, 20.794], [6.062, 0.866, 20.785], [2.603, 7.788, 20.787], [0.874, 2.597, 20.794], [5.198, 6.921, 21.504], [0.011, 0.004, 21.504], [6.928, 3.463, 21.504], [3.471, 1.734, 21.503], [1.742, 5.192, 21.506], [3.469, 6.062, 23.233], [6.928, 7.792, 23.233], [5.199, 2.604, 23.23], [1.741, 0.874, 23.232], [0.011, 4.334, 23.235], [4.335, 0.01, 23.949], [7.791, 1.738, 23.949], [6.062, 5.198, 23.951], [2.606, 3.466, 23.956], [0.875, 6.932, 23.954], [2.606, 7.795, 26.133], [6.063, 0.872, 26.141], [4.34, 4.333, 26.134], [0.875, 2.594, 26.126], [7.789, 6.06, 26.129], [5.199, 6.936, 26.147], [0.008, 0.016, 26.146], [6.93, 3.46, 26.143], [3.477, 1.733, 26.145], [1.745, 5.201, 26.138]]}, "structure_relaxed_in_r2scan": {"lattice_angstrom": [[8.647, 0.0, 0.0], [0.0, 8.647, 0.0], [-2.79, 2.968, 46.701]], "species": ["Zr", "Zr", "Zr", "Zr", "Zr", "Ge", "Ge", "Ge", "Ge", "Ge", "Ge", "Ge", "Ge", "Ge", "Zr", "Zr", "Zr", "Zr", "Zr", "Te", "Te", "Te", "Te", "Zn", "Zn", "Zn", "Zn", "Te", "Te", "Te", "Te", "Zn", "Zn", "Zn", "Zn", "Te", "Te", "Te", "Te", "Zn", "Zn", "Zn", "Zn", "Te", "Te", "Te", "Te", "Zn", "Zn", "Zn", "Zn", "Te", "Te", "Te", "Te", "Zn", "Zn", "Zn", "Zn", "Te", "Te", "Te", "Te", "Zn", "Zn", "Zn", "Zn", "Te", "Te", "Te", "Te", "Zn", "Zn", "Zn", "Zn", "Te", "Te", "Te", "Te", "Zn", "Zn", "Zn", "Zn", "Te", "Te", "Te", "Te", "Zr", "Zr", "Zr", "Zr", "Zr", "Ge", "Ge", "Ge", "Ge", "Ge", "Ge", "Ge", "Ge", "Zr", "Zr", "Zr", "Zr", "Zr", "Ge", "Ge", "Ge", "Ge", "Ge", "Ge", "Ge", "Ge", "Ge", "Ge", "Zr", "Zr", "Zr", "Zr", "Zr", "Ge", "Ge", "Ge", "Ge", "Ge", "Ge", "Ge", "Ge", "Ge", "Ge", "Zr", "Zr", "Zr", "Zr", "Zr", "Ge", "Ge", "Ge", "Ge", "Ge", "Ge", "Ge", "Ge", "Ge", "Ge"], "cartesian_positions_angstrom": [[2.775, 1.35, -18.402], [6.28, 3.109, -18.394], [1.068, 4.803, -18.446], [4.537, 6.548, -18.394], [7.988, 8.289, -18.439], [5.407, 0.485, -17.742], [3.642, 3.963, -17.741], [0.2, 2.22, -17.637], [1.779, 7.322, -17.447], [7.303, 5.788, -17.406], [3.627, 8.313, -15.937], [1.935, 3.173, -15.894], [7.091, 1.259, -15.869], [5.432, 4.792, -15.953], [4.519, 2.231, -15.564], [2.849, 5.724, -15.426], [1.054, 0.51, -15.392], [7.994, 3.919, -15.382], [6.176, 7.36, -15.375], [0.311, 6.536, -13.87], [0.078, 2.186, -13.009], [4.401, 6.756, -12.993], [4.344, 2.371, -12.797], [2.026, 6.638, -11.678], [6.554, 1.982, -11.531], [2.15, 2.302, -11.404], [6.088, 6.278, -11.151], [2.149, 4.513, -9.993], [2.111, 0.055, -9.99], [6.518, 8.545, -9.915], [6.562, 4.132, -9.874], [4.291, 8.633, -8.449], [4.314, 4.333, -8.433], [0.071, 4.368, -8.37], [0.026, 8.644, -8.379], [4.325, 6.487, -6.891], [4.307, 2.155, -6.915], [0.005, 6.503, -6.85], [0.012, 2.174, -6.883], [6.486, 2.162, -5.35], [6.486, 6.486, -5.35], [2.162, 2.162, -5.35], [2.162, 6.486, -5.35], [6.486, 4.324, -3.822], [6.486, 8.647, -3.822], [2.162, 4.324, -3.822], [2.162, 8.647, -3.822], [0.0, 0.0, -2.293], [0.0, 4.324, -2.293], [4.324, 0.0, -2.293], [4.324, 4.324, -2.293], [0.0, 2.162, -0.764], [0.0, 6.486, -0.764], [4.324, 2.162, -0.764], [4.324, 6.486, -0.764], [2.162, 6.486, 0.764], [2.162, 2.162, 0.764], [6.486, 6.486, 0.764], [6.486, 2.162, 0.764], [2.162, 8.647, 2.293], [2.162, 4.324, 2.293], [6.486, 8.647, 2.293], [6.486, 4.324, 2.293], [4.324, 4.324, 3.822], [4.324, 0.0, 3.822], [8.647, 4.324, 3.822], [8.647, 0.0, 3.822], [4.324, 6.486, 5.35], [4.324, 2.162, 5.35], [8.647, 6.486, 5.35], [8.647, 2.162, 5.35], [6.507, 2.195, 6.86], [6.495, 6.39, 6.904], [2.153, 2.257, 6.904], [2.14, 6.453, 6.86], [2.092, 8.656, 8.329], [6.559, -0.008, 8.329], [2.053, 4.394, 8.479], [6.597, 4.253, 8.479], [4.325, -0.0, 9.716], [4.325, 4.323, 9.808], [0.002, 8.649, 9.975], [8.65, 4.325, 10.459], [4.975, 6.6, 11.185], [3.681, 2.047, 11.186], [7.827, 1.678, 12.114], [0.831, 6.973, 12.114], [0.006, 4.326, 13.316], [1.725, 0.945, 13.515], [6.932, 7.708, 13.514], [5.215, 2.511, 13.549], [3.444, 6.14, 13.549], [6.108, 5.061, 14.063], [2.552, 3.59, 14.059], [4.329, 0.002, 14.14], [0.735, 2.549, 15.522], [7.926, 6.105, 15.52], [6.237, 0.914, 15.559], [2.425, 7.74, 15.561], [4.33, 4.326, 15.818], [0.007, 0.003, 16.531], [3.463, 1.727, 16.464], [5.198, 6.926, 16.464], [1.72, 5.168, 16.51], [6.942, 3.485, 16.511], [3.461, 6.072, 18.629], [6.916, 7.773, 18.626], [5.201, 2.582, 18.63], [1.745, 0.88, 18.626], [0.007, 4.326, 18.637], [6.068, 5.2, 18.641], [0.863, 6.922, 18.647], [7.8, 1.731, 18.648], [4.331, 0.004, 18.623], [2.594, 3.454, 18.641], [4.332, 4.328, 20.8], [7.788, 6.054, 20.82], [6.057, 0.865, 20.806], [2.606, 7.788, 20.804], [0.873, 2.598, 20.82], [5.195, 6.922, 21.49], [0.01, 0.001, 21.492], [6.923, 3.461, 21.49], [3.466, 1.735, 21.494], [1.739, 5.192, 21.492], [3.469, 6.055, 23.26], [6.926, 7.787, 23.264], [5.192, 2.598, 23.263], [1.74, 0.868, 23.262], [0.009, 4.329, 23.262], [4.33, 0.001, 23.958], [7.793, 1.737, 23.956], [6.062, 5.192, 23.957], [2.599, 3.464, 23.969], [0.878, 6.922, 23.966], [2.608, 7.798, 26.137], [6.061, 0.868, 26.121], [4.344, 4.321, 26.124], [0.871, 2.585, 26.135], [7.78, 6.062, 26.12], [5.181, 6.923, 26.138], [0.005, 0.014, 26.133], [6.94, 3.462, 26.136], [3.474, 1.719, 26.133], [1.737, 5.192, 26.135]]}}], "notes_on_the_results": {"notes": ["in cell 1 the two interfaces together are rich in the semiconductor's anions, as the search could choose among a face's endings and add atoms; a real contact with fewer to draw on could have another barrier", "the search could add or remove atoms at the chemical potentials given, as if from a reservoir, and the interface energy includes what that gained; had the two crystals been their only source, with pure elements left over, the same cells would give 1.35 J/m², or less if those elements reacted in turn", "the calculated gap is 0.2 to 0.4 eV narrower than the measured one"]}, "run_times": ["structure search with the learned potential PET-MAD (145 atoms): 959 s on 16 vCPUs (Intel Xeon).", "r²SCAN relaxation in our DFT code (145 atoms): 496 s on 16 vCPUs (AMD EPYC).", "r²SCAN single point in our DFT code (145 atoms): 843 s on 60 vCPUs (Intel Xeon)."]}